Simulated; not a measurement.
{"formula": "Ca4AgGa3", "space_group": "Pmm2", "property": "orbital make-up of the electronic states", "method": {"name": "r²SCAN, with Löwdin's projections of the states", "program": "our DFT code", "known_error": "In our tests on 61 crystals, our DFT code and VASP agreed within 0.05 eV on a centre and 1 point on a share nine times in ten, but another choice of orbitals often changes a share by 10 to 60% of itself, and typically moves a centre by 0.1 eV, or by 0.3 for an early metal's d and 0.7 for a metal's p."}, "notes": ["Our DFT code projects the states on free atoms' orbitals, made orthogonal by Löwdin's method, and our own script averages over energy, so counts and shares are approximate.", "A shell's centre is the mean energy of the middle 80% of its filled states, over all its element's atoms, and its marks are the means around their 10% and 90% points. Its count includes its share of the bonds, so a formally empty shell has one too.", "Energies are from the Fermi level, and states are counted down to −12 eV, or −17 for Ga 4s and Ga 4p. A shell may have gaps between its marks, so its centre is a mean and needn't be a level. Weight in a distant band can pull a mark far out, and the centre too.", "Densities of states are of both spins, and are converged to about 5%, except beside narrow peaks and in dips. Those at the Fermi level are averaged over about 0.1 eV, so beside a steep edge they take in its tail.", "The rest of the states lies in shells that aren't named, such as most elements' outer s, or in no orbital, as between the atoms. Most metals' empty p shells aren't projected on, so their neighbours' counts and shares take in part of that weight.", "The empty d shell of Ca is projected on for the shares, and not for the counts.", "The d shell of Ca is wide enough to take in part of the neighbours' states, so its weight at the Fermi level can be too high."], "structure": {"cell": {"a": 4.14, "b": 4.415, "c": 11.49}, "sites": [["Ca", "1a", 0, 0, 0], ["Ca", "1b", 0, 0.5, 0.2856], ["Ca", "1c", 0.5, 0, 0.4943], ["Ca", "1d", 0.5, 0.5, 0.7882], ["Ag", "1a", 0, 0, 0.7041], ["Ga", "1b", 0, 0.5, 0.5744], ["Ga", "1c", 0.5, 0, 0.2104], ["Ga", "1d", 0.5, 0.5, 0.0747]], "relaxed_in": "r²SCAN", "starting_structure": "a calculated one from the Alexandria database"}, "values": {"filled_shells": {"Ag 4d": {"electrons_per_atom": 9.8, "centre_eV": -5.2, "lower_mark_eV": -5.5, "upper_mark_eV": -4.8}, "Ga 4s": {"electrons_per_atom": 1.5, "centre_eV": -5.96, "lower_mark_eV": -7.7, "upper_mark_eV": -2.5}, "Ga 4p": {"electrons_per_atom": 2.9, "centre_eV": -1.61, "lower_mark_eV": -4.8, "upper_mark_eV": -0.3}}, "states_at_the_fermi_level_per_eV_per_atom": 0.61, "mean_states_per_eV_per_atom_in_ranges_from_the_fermi_level": {"−1.5 to 0 eV": 0.57, "−0.3 to 0 eV": 0.6, "0 to 0.3 eV": 0.6, "0 to 1.5 eV": 0.63}, "shares_at_the_fermi_level_percent": {"Ga 4p": 43, "Ca 3d": 38, "Ga 4s": 2, "Ag 4d": 1, "the rest": 17}, "states_at_the_fermi_level_per_eV_per_atom_of_its_element": {"Ca 3d": 0.46, "Ag 4d": 0.052, "Ga 4s": 0.028, "Ga 4p": 0.7}}, "ground_state": {"method": "r²SCAN", "program": "our DFT code", "energy_above_hull_meV_per_atom": 27, "magnetic_order": "none"}, "notes_on_the_results": {"notes": ["Within 1.5 eV of the Fermi level the density of states, per eV and atom and averaged over about 0.1 eV, is highest (0.82) at +1.35 eV. Within 1.5 eV of the Fermi level it is lowest (0.45) at −1.10 eV."]}, "run_times": {"this_property": ["Our DFT code, r²SCAN single point with density of states, 2 runs (8 atoms, 216 k-points, 1,440-point k-mesh for the density of states): 34 to 47 s each on 16 vCPUs (AMD EPYC).", "Of these, the runs added for the analysis of the shells (methods run: r²SCAN) used 13 vCPU-minutes.", "Of these, the runs added for the analysis of the Fermi level (methods run: r²SCAN) used 9.1 vCPU-minutes.", "A calculation may also rest on runs that weren't added for it."]}}